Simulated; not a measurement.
{"property": "how strain changes a hop's barrier", "host": "rutile GeO2", "formula": "GeO2", "defect": "an interstitial Sn", "symbol": "Sn_i", "method": "Plane-wave PAW DFT, in a supercell of 144 sites with one k-point away from Γ, Gaussian smearing of 0.01 eV and no symmetry, at 0 K and without vibrations, dispersion or spin–orbit coupling. The starts are the lowest form and the highest saddle of the lowest path for long-range travel that a search with elastic bands had found in r²SCAN, without strain and with an older build. r²SCAN relaxed the atoms to 0.005 eV/Å without strain, and to 0.01 at each strain of the series. The saddle, to twice those forces, came from a minimum-mode search that tested its curvature and order once but not its ends, and was mostly followed by relaxations across that mode and our own Newton steps along it. HSE06 and PBEsol each moved the atoms again, without strain. Each method has its own lattice and elastic constants, and its cutoff's middle is 570 eV in r²SCAN, 510 eV in HSE06 and 510 eV in PBEsol. Each relaxed cell was searched for lower electronic states. A strained one starts from the unstrained structure and magnetic order, so another form may come lower under strain. Dipoles come from the stress less the perfect supercell's, averaged over the defect's own symmetry. Charged formation energies have Kumagai and Oba's correction, with r²SCAN's static permittivity and its slope in the strain. Their dipoles take the band edge's own slope, in place of the program's estimated offset. A barrier is a plain difference of energies.", "known_error": "This kind missed its check against measurements. The main methods missed five measured migration volumes, all small, by 93% of their mean size on average. Only one was in a host with a gap, germanium, where r²SCAN has the right sign but over twice the size. No saddle's anisotropy was checked. A migration volume can depend on the supercell's size, mostly in oxides and Ge. In r²SCAN a larger supercell changed 13 of 77 migration volumes by over 10% and 0.5 Å³, with a median of 19% among those. Ten of them were among the 32 in oxides, and two among the five in Ge.", "definitions": "Strain and stress are positive in tension. The conventional cell's a lies along x and its b in the plane of x and y, and tensors are listed as xx, yy, zz, yz, xz and xy. The elastic dipole is minus the formation energy's slope in the strain, with the atoms' chemical potentials fixed. The relaxation volume is that energy's slope in the pressure, where 1 Å³ is 6.24 meV/GPa. It's the crystal's change of volume at a fixed number of sites. An atom's listed neighbours are only its nearest, and may leave out bonds that are over about a tenth longer. A charged defect's values depend on where its electrons go, and have the Fermi level tied to the valence band's top unless they name the conduction band. Where a strain splits either edge, dipoles and slopes take its mean. The barrier is the saddle's energy over the lowest form's, which needn't lie beside it, and leaves out the defect's formation. The migration dipole is the saddle's less the mean over the lowest form's orientations, and a positive migration volume means that pressure raises the barrier. Under biaxial strain the crystal is a film on the named plane with a free face, and under uniaxial stress a bar along the named direction with free sides, both by linear elasticity. Slopes are for the printed orientation under each equivalent plane or direction. The series takes at each sign the one that lowers the energy most, as if the defect could turn, and does so for the form and the saddle separately, so it gives the easiest copy of this hop, which needn't be enough for long-range travel. The barrier's slopes hold only while a strain splits the lowest form's orientations by less than kT.", "notes": ["In its lowest form the added Sn has taken a site of Ge, and the lattice nearby has made room for the Ge that it ousted.", "This charge needn't be the stable one at a given Fermi level.", "Without strain, one such path runs only along one line, or any equivalent one, and the search found none as low that spreads further."], "host_crystal": {"space_group": "P4_2/mnm", "a_b_c_Å": {"r²SCAN": [4.412, 4.412, 2.87], "HSE06": [4.408, 4.408, 2.861], "PBEsol": [4.428, 4.428, 2.884]}, "volume_per_atom_Å3": {"r²SCAN": 9.31, "HSE06": 9.27, "PBEsol": 9.42}, "bulk_modulus_GPa": {"r²SCAN": 241, "HSE06": 244, "PBEsol": 220}, "elastic_constants_in_r²SCAN_GPa": {"C11": 324, "C12": 181, "C13": 177, "C33": 581, "C44": 157, "C66": 259}, "band_gap_eV": {"r²SCAN": 2.5, "HSE06": 3.85, "PBEsol": 1.58}, "gap_under_pressure_meV_per_GPa": {"r²SCAN": 51.4, "HSE06": 52.8, "PBEsol": 51.4}}, "lowest_form": {"charge": 4, "net_spin_μB": 0, "structure_in_r²SCAN": {"point_group_within_0.1_Å": "2", "in_words": "One Sn has 6 O at 2.01 to 2.03 Å, and lies on a site of Ge, which in the perfect crystal has 6 neighbours at a mean 1.89 Å. One Ge lies between the sites, with 4 O at 1.72 to 1.81 Å. A second has the same distances. A site of Ge, which in the perfect crystal has 6 neighbours at a mean 1.89 Å, is empty, with 6 O at 1.90 to 2.00 Å from its middle.", "nearest_atoms_Å": ["Ge -1.71 -0.14 -0.76", "Sn 0.00 0.00 2.17", "Ge 1.72 0.14 -0.76", "O -1.30 1.52 -0.65", "O 1.30 -1.52 -0.65", "O -0.94 -0.90 -2.14", "O 0.94 0.90 -2.14", "O -1.01 -0.92 0.67", "O 1.01 0.92 0.67", "O 3.04 1.37 -0.69", "O -3.04 -1.37 -0.69", "O -1.41 1.44 2.17", "O -0.91 -0.87 3.74", "O 0.91 0.87 3.74", "O 1.40 -1.44 2.17"]}, "Bader_charges_and_volumes_in_r²SCAN": "Sn +2.71 e and 9.2 Å³; Ge +2.52 e and 6.4 Å³; Ge +2.52 e and 6.4 Å³; the perfect host's Ge +2.61 e and 5.9 Å³; the perfect host's O -1.31 e and 11.0 Å³", "elastic_dipole_eV": {"r²SCAN": [37.0, 60.4, 37.6, 0.0, 0.0, -2.7], "HSE06": [37.9, 60.7, 38.0, 0.0, 0.0, -2.8], "PBEsol": [33.0, 56.8, 34.1, 0.0, 0.0, -2.2]}, "relaxation_volume_Å3": {"r²SCAN": 31.2, "HSE06": 31.3, "PBEsol": 31.5}, "relaxation_volume_with_the_Fermi_level_at_the_conduction_band_Å3": {"r²SCAN": 64.2, "HSE06": 65.1, "PBEsol": 64.4}}, "saddle": {"charge": 4, "net_spin_μB": 0, "structure_in_r²SCAN": {"point_group_within_0.1_Å": "1", "in_words": "One Sn lies between the sites, with 6 O at 1.91 to 2.12 Å and 1 Ge at 2.74 Å. The host's other largest moves are Ge by 0.81 Å, Ge by 0.39 Å, O by 0.37 Å and Ge by 0.30 Å.", "nearest_atoms_Å": ["Sn 0.00 0.00 0.00", "O 1.72 0.85 -0.03", "O -1.59 -1.11 -0.04", "O -0.72 1.33 -1.33", "O -0.89 1.12 1.42", "O 0.79 -1.46 1.28", "O 0.79 -1.45 -1.33", "Ge 0.06 -2.74 -0.03", "Ge 0.12 2.85 -0.12", "Ge -2.48 -0.20 -1.51"]}, "Bader_charges_and_volumes_in_r²SCAN": "Sn +2.57 e and 8.7 Å³", "elastic_dipole_eV": {"r²SCAN": [61.1, 42.9, 27.1, -3.1, -3.0, 4.3], "HSE06": [62.5, 44.4, 26.9, -3.8, -3.6, 4.9], "PBEsol": [55.3, 38.8, 25.8, -2.0, -1.9, 3.4]}, "relaxation_volume_Å3": {"r²SCAN": 32.0, "HSE06": 32.6, "PBEsol": 31.9}, "relaxation_volume_with_the_Fermi_level_at_the_conduction_band_Å3": {"r²SCAN": 64.9, "HSE06": 66.4, "PBEsol": 64.9}}, "hop": {"largest_moves_between_its_ends": "Ge by (-0.2, -1.1, 0.0) Å", "barrier_eV": {"r²SCAN": 2.39, "HSE06": 2.43, "PBEsol": 2.14}, "migration_dipole_eV": {"r²SCAN": [12.3, -5.9, -10.6, -3.1, -3.0, 4.3], "HSE06": [13.1, -5.0, -11.2, -3.8, -3.6, 4.9], "PBEsol": [10.3, -6.2, -8.5, -2.0, -1.9, 3.4]}, "migration_volume_Å3": {"r²SCAN": 0.7, "HSE06": 1.2, "PBEsol": 0.4}, "slopes_of_the_barrier": {"meV_per_%_of_biaxial_strain": {"(0 0 1)": {"r²SCAN": -129, "HSE06": -148, "PBEsol": -93}}, "meV_per_%_of_strain_under_uniaxial_stress": {"[1 0 0]": {"r²SCAN": -168, "HSE06": -172, "PBEsol": -147}, "[0 1 0]": {"r²SCAN": 100, "HSE06": 91, "PBEsol": 101}}}, "classical_rates_with_an_assumed_prefactor_of_1e13_per_s": {"at_400_°C": {"log10_of_hops_per_s": {"r²SCAN": -4.9, "HSE06": -5.2, "PBEsol": -3.0}, "factor_at_1_GPa_of_pressure": {"r²SCAN": 0.93, "HSE06": 0.88, "PBEsol": 0.96}, "range_of_the_methods_in_decades": 2.2}}}, "agreement_of_the_methods": "Each of the defect's volumes and slopes has 3 methods. Of the 8 that aren't close to zero, they agree on every sign, and their range is a median 6% of the largest size.", "series_in_r²SCAN": {"hydrostatic_pressure": {"volume_change_%": [-1.5, 0.0, 1.5], "pressure_GPa": [3.79, 0.0, -3.44], "lowest_form": {"mean_distance_from_Sn_to_its_6_nearest_O_Å": [2.01, 2.018, 2.027]}, "saddle": {"mean_distance_from_Sn_to_its_6_nearest_O_Å": [2.008, 2.016, 2.023]}, "barrier_eV": [2.387, 2.385, 2.36]}, "biaxial_strain_on_(0 0 1)": {"strain_%": [-2.0, -1.0, 0.0, 1.0, 2.0], "stress_GPa": [-8.91, -4.21, 0.0, 3.72, 6.98], "volume_change_per_unit_strain": 1.39, "lowest_form": {"mean_distance_from_Sn_to_its_6_nearest_O_Å": [2.003, 2.01, 2.018, 2.027, 2.036]}, "saddle": {"mean_distance_from_Sn_to_its_6_nearest_O_Å": [1.999, 2.007, 2.016, 2.024, 2.032]}, "barrier_eV": [2.492, 2.474, 2.385, 2.235, 2.061]}, "uniaxial_stress_along_[1 0 0]_unless_another_is_named": {"strain_%": [-1.0, 0.0, 1.0], "stress_GPa": [-2.09, 0.0, 2.06], "volume_change_per_unit_strain": 0.37, "lowest_form": {"direction": ["[1 0 0]", null, "[0 1 0]"], "mean_distance_from_Sn_to_its_6_nearest_O_Å": [2.017, 2.018, 2.021]}, "saddle": {"direction": ["[0 1 0]", null, "[1 0 0]"], "mean_distance_from_Sn_to_its_6_nearest_O_Å": [2.011, 2.016, 2.015]}, "barrier_eV": [2.462, 2.385, 2.393]}}, "run_times": ["r²SCAN relaxation and search for lower states of the perfect supercell, in the DFT code (144 atoms): 155 s on 8 vCPUs (Intel Xeon).", "r²SCAN relaxation and search for lower states, in the DFT code (145 atoms): 177 s on 8 vCPUs (Intel Xeon).", "r²SCAN relaxations and searches for lower states under strain of the perfect supercell, in the DFT code, 4 runs (144 atoms): 183 to 333 s each on 8 vCPUs (AMD EPYC).", "r²SCAN relaxations and searches for lower states under strain, in the DFT code (145 atoms): 2,500 s on 8 vCPUs (Intel Xeon).", "r²SCAN saddle search and search for lower states, in the DFT code (145 atoms): 659 s on 8 vCPUs (Intel Xeon).", "r²SCAN saddle searches and searches for lower states under strain, in the DFT code (145 atoms): 1,329 s on 8 vCPUs (Intel Xeon).", "HSE06 relaxation and search for lower states of the perfect supercell, in the DFT code (144 atoms): 21 s on one H200.", "HSE06 relaxation and search for lower states, in the DFT code (145 atoms): 26 s on one H100.", "HSE06 saddle search and search for lower states, in the DFT code (145 atoms): 29 s on one H100.", "PBEsol relaxation and search for lower states of the perfect supercell, in the DFT code (144 atoms): 51 s on 8 vCPUs (AMD EPYC).", "PBEsol relaxation and search for lower states, in the DFT code (145 atoms): 193 s on 8 vCPUs (Intel Xeon).", "PBEsol saddle search and search for lower states, in the DFT code (145 atoms): 128 s on 8 vCPUs (AMD EPYC 9755)."]}